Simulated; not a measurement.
{"formula": "Rh2As", "space_group": "Fm-3m", "property": "optical response and colour of a metal", "method": {"name": "r²SCAN", "program": "dft", "known_error": "In our tests on 21 metals, its reflectance near 633 nm missed the measured one by 4 percentage points in the median, but by 19 to 28 in copper, TiN and AuAl₂, and in an earlier test by 38 in VN."}, "notes": ["The spectrum is that of independent particles, without local fields or spin–orbit coupling. The free electrons' damping isn't calculated, but taken as 0.1 eV. The transitions between bands are smeared by 0.1 eV, and their lifetimes, which would smooth peaks and dips, are left out.", "A reflectance is a flat surface's at normal incidence, and the colour is that of its mirror reflection in daylight. They and ε are means over polarisations. The film is free-standing and has that mean ε, and the sunlight is AM1.5G. The sphere is far smaller than the wavelength, and a value for a range is a mean over photon energy. The dip is the lowest clear local minimum from 390 to 750 nm, and its place is only rough.", "The lowest plasmon is taken as the first energy at which ε₁ rises through zero with an ε₂ under 2, or under 5 if that zero is sharp. The strongest peak of energy loss can lie far higher. Over 8 eV ε₁ often grazes zero, so the plasmon can be many eV wide, and another zero could have counted. Its energy hasn't been tested against measurement."], "structure": {"cell": {"a": 5.692}, "sites": [["Rh", "8c", 0.25, 0.25, 0.25], ["As", "4a", 0, 0, 0]], "relaxed_in": "r²SCAN", "starting_structure": "a calculated one from the Materials Project"}, "values": {"unscreened_plasma_energy_of_free_electrons_eV": 6.31, "lowest_plasmon_eV": 12.8, "interband_onset_eV": null, "reflectance_percent": {"450 nm": 38, "550 nm": 50, "633 nm": 49, "650 nm": 49}, "permittivity_at_633_nm": {"ε1": 1.5, "ε2": 16}, "dip_in_reflectance": {"wavelength_nm": 440, "reflectance_percent": 38}, "interband_ε2": {"0.5 eV": 16, "0.75 eV": 12, "1 eV": 15, "1.25 eV": 15, "1.5 eV": 14, "2 eV": 16, "3 eV": 10, "5 eV": 11}, "colour_CIELAB": {"L*": 76, "a*": -8, "b*": 9, "C*": 12}, "sunlight_absorbed_by_an_opaque_piece_percent": 43, "daylight_through_a_10_nm_film_percent": 26, "absorption_of_a_small_sphere_in_water_um2_per_um3": {"400 to 700 nm": 18, "700 to 1350 nm": 7.9}, "mean_interband_ε2_from_800_to_2500_nm": 14}, "ground_state": {"method": "r²SCAN", "program": "dft", "energy_above_hull_meV_per_atom": 0, "magnetic_order": "none"}, "notes_on_the_results": {"notes": ["The mean ε₁ first rises through zero at 1.62 eV, but with an ε₂ of 15 that is too damped to count as a plasmon. The lowest zero that is sharp, or has little loss, is the plasmon at 12.80 eV.", "Up to 8 eV, the mean ε₂ of the transitions between bands has local peaks of 18 at 2.3 eV, 14 at 3.5 eV and 14 at 4.4 eV. It is already over 1 at 0.3 eV, the lowest energy that is looked at, so no onset is given. A clear window, in which it stays under 1 just above the plasmon, is looked for only where the plasmon lies under 5 eV.", "Between 0.5 and 5 eV, a small sphere of it in water absorbs with its most prominent peak at 3.96 eV, where its cross-section for each volume is 38 μm² per μm³ and ε is 0.63 + 9.2i. By 5 eV that cross-section has risen further, to 48. The sphere's plasmon needs ε₁ near −3.5 and a small ε₂."]}, "run_times": {"this_property": ["r²SCAN single point with independent-particle optics (3 atoms, 11×11×11 k-mesh, 25 empty bands): 27 s on 4 vCPUs (AMD EPYC)."]}}